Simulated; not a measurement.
{"material": "amorphous Al₅₂Zr₂₁P₁₅Sr₁₂ oxide", "family": "silicate glasses and oxynitrides", "design": {"base": "Al", "second": "Sr", "second_percent": 12, "third": "P", "third_percent": 15, "fourth": "Zr", "fourth_percent": 21, "nitrogen": 0}, "nominal_atomic_percent": {"Al": 19.29, "O": 62.89, "P": 5.57, "Sr": 4.45, "Zr": 7.79}, "method": "One cell of this glass, which learned potentials quenched from the melt and DFT then relaxed. One cell's values scatter about the glass's. Springs kept the hot anions from pairing. So fast a quench leaves more disorder than a real glass has, and the composition may really crystallise or unmix. VASP then calculated the cells in r²SCAN+rVV10 at one k-point, without spin. A cell counts as relaxed if no force is over 0.15 eV/Å. A learned potential proposes how the ions follow a strain or a field, and directions in which it slides are pinned. That can leave one cell's modulus a fifth too high. The moduli are Voigt's averages, an upper bound. Neighbours are counted within 1.32 times the cation's usual distance to its three nearest anions, and their means are over the cations. The mean bond length averages each kind of bond's median. The formation energy is from the elements' crystals and molecules, whose runs had their own cutoff and k-meshes, with no correction. The electrons' responses are plain r²SCAN's. The spectrum is of independent electrons on a finer mesh, with the empty bands raised by HSE06's shift. Tauc's line is fitted where α is 30,000 to 200,000 per cm, and no gap is given where it ends well below the cells' lowest transitions. The index is at 633 nm, from ε∞ in a finite field, with that spectrum's dispersion.", "check_against_measurements": {"summary": "Against measurements on dense films and bulk glasses of oxides and oxynitrides, this method's mean error, and its root-mean-square error in a change, were: density 1% low and 5% (45 cases); Young's modulus 18% low and 21% (29 cases); index 1% high and 3% (34 cases); dielectric constant κ 3% low and 37% (76 cases); Tauc gap 13% low and 23% (31 cases, and 1 with no value). Over amorphous materials of all sorts, they were 1% high and 2% for 50 bond lengths, and 1% high and 13% for 53 coordination numbers. No formation energy or thermal conductivity was compared.", "properties": {"density": {"bar": "met", "least_change_taken_as_resolved": "12%"}, "Young's modulus": {"bar": "missed, with an error in a change of 21% (23% among films), against a bar of 11% and 64% for predicting no change", "least_change_taken_as_resolved": "26%"}, "refractive index": {"bar": "missed, with an error in a change of 4.1% among films, against a bar of 3.5% and 19% for predicting no change", "least_change_taken_as_resolved": "7%"}, "dielectric constant κ": {"bar": "missed, with an error in a change of 37% (45% among films), against a bar of 15% and 90% for predicting no change", "least_change_taken_as_resolved": "45%"}, "Tauc gap": {"bar": "missed, with an error in a change of 23%, against a bar of 9% and 39% for predicting no change", "least_change_taken_as_resolved": "26%"}, "mean bond length": {"bar": "missed, with an error in a change of 2.7% among films, against a bar of 2% and 22% for predicting no change", "least_change_taken_as_resolved": "4%"}, "mean coordination number": {"bar": "missed, with an error in a change of 13% (15% among films), against a bar of 10% and 69% for predicting no change", "least_change_taken_as_resolved": "17%"}}}, "atoms_in_the_cell": {"Al": 20, "O": 65, "P": 6, "Sr": 4, "Zr": 8}, "density_g_per_cm3": 3.811, "youngs_modulus_gpa": 116.005, "mean_coordination": 5.342, "mean_bond_length_angstrom": 1.99, "formation_energy_ev_per_atom": -3.215, "bulk_modulus_gpa": 95.197, "shear_modulus_gpa": 44.724, "failures": [], "structure_from_the_learned_potential": {"cubic_cell_side_angstrom": 10.733, "positions_angstrom": {"Al": [[5.517, 4.838, 4.926], [7.418, 5.142, 2.415], [8.779, 1.987, 8.669], [8.547, 6.35, 4.941], [1.806, 7.338, 2.297], [10.3, 5.379, 7.774], [7.891, 9.028, 4.455], [5.251, 0.425, 1.854], [0.421, 8.341, 4.391], [4.75, 10.71, 5.122], [5.006, 5.661, 8.368], [4.325, 4.893, 2.437], [10.25, 10.647, 2.896], [9.554, 7.079, 1.886], [3.077, 9.626, 0.519], [7.448, 1.002, 6.276], [1.727, 10.221, 5.757], [6.376, 2.364, 3.357], [7.539, 9.325, 1.75], [5.675, 7.494, 4.043]], "O": [[10.191, 1.19, 9.947], [1.045, 4.45, 8.0], [3.598, 6.449, 1.577], [5.297, 0.734, 3.61], [10.565, 9.444, 9.708], [1.152, 8.497, 6.019], [7.888, 3.502, 2.898], [6.667, 6.371, 7.775], [4.823, 8.865, 5.301], [6.241, 10.132, 0.834], [7.069, 7.462, 5.257], [10.618, 7.034, 8.3], [10.231, 2.412, 7.729], [8.569, 10.276, 0.22], [2.197, 7.658, 3.964], [2.672, 6.762, 9.982], [4.585, 3.966, 1.007], [6.519, 8.79, 3.198], [7.86, 2.153, 10.15], [2.367, 5.672, 6.383], [3.506, 4.649, 8.44], [7.437, 1.91, 4.688], [0.102, 10.548, 1.218], [9.418, 8.029, 4.968], [5.534, 1.049, 6.389], [2.693, 9.894, 9.554], [5.371, 4.231, 6.55], [7.482, 4.744, 0.701], [5.01, 9.854, 8.447], [4.529, 6.341, 4.82], [0.72, 0.391, 6.907], [10.173, 6.643, 0.264], [1.251, 3.252, 1.594], [9.97, 1.64, 2.898], [8.654, 9.936, 3.065], [7.309, 4.944, 5.103], [5.477, 1.599, 9.434], [1.09, 5.769, 1.888], [3.044, 0.296, 4.992], [0.061, 7.95, 2.709], [3.341, 1.045, 8.077], [7.278, 8.813, 8.675], [3.567, 0.212, 1.499], [8.164, 0.399, 8.133], [2.882, 3.166, 6.672], [5.097, 6.266, 10.127], [0.501, 2.505, 5.412], [0.585, 10.157, 4.206], [4.353, 8.407, 0.307], [5.976, 4.13, 8.852], [4.389, 7.19, 7.504], [2.678, 4.447, 3.244], [1.821, 8.504, 0.975], [5.895, 5.936, 2.888], [9.384, 5.448, 6.255], [0.079, 4.248, 3.541], [7.578, 2.566, 7.298], [8.107, 7.794, 1.245], [8.954, 4.671, 8.69], [8.745, 6.087, 3.14], [5.095, 3.619, 3.707], [2.95, 9.522, 7.119], [7.393, 9.922, 5.902], [9.35, 1.098, 5.806], [6.158, 1.912, 1.635]], "P": [[10.649, 1.634, 6.504], [10.055, 10.581, 10.638], [3.938, 6.953, 0.115], [1.263, 4.412, 2.575], [2.426, 4.458, 7.34], [3.512, 10.302, 8.32]], "Sr": [[9.634, 3.184, 0.772], [9.633, 9.211, 7.336], [7.824, 6.652, 9.934], [2.749, 1.889, 3.262]], "Zr": [[6.136, 3.287, 0.009], [4.793, 2.531, 7.658], [6.787, 10.731, 9.604], [7.509, 4.554, 7.185], [6.135, 8.294, 7.126], [0.778, 7.594, 9.991], [9.318, 2.79, 4.25], [3.093, 7.499, 5.911]]}}, "structure_relaxed_by_dft": {"cubic_cell_side_angstrom": 10.743, "positions_angstrom": {"Al": [[5.522, 4.843, 4.922], [7.419, 5.142, 2.419], [8.783, 1.986, 8.679], [8.558, 6.351, 4.945], [1.803, 7.348, 2.301], [10.309, 5.38, 7.776], [7.894, 9.03, 4.461], [5.251, 0.433, 1.86], [0.419, 8.348, 4.394], [4.754, 10.721, 5.123], [5.014, 5.677, 8.379], [4.327, 4.893, 2.431], [10.246, 10.671, 2.91], [9.551, 7.085, 1.893], [3.063, 9.637, 0.515], [7.452, 0.998, 6.285], [1.729, 10.235, 5.767], [6.381, 2.365, 3.362], [7.543, 9.343, 1.75], [5.683, 7.494, 4.039]], "O": [[10.207, 1.169, 9.958], [1.053, 4.463, 8.006], [3.623, 6.46, 1.576], [5.307, 0.737, 3.613], [10.566, 9.426, 9.748], [1.151, 8.512, 6.019], [7.886, 3.506, 2.916], [6.679, 6.376, 7.769], [4.838, 8.881, 5.316], [6.241, 10.151, 0.837], [7.079, 7.466, 5.253], [10.617, 7.038, 8.31], [10.233, 2.413, 7.739], [8.569, 10.289, 0.227], [2.212, 7.677, 3.963], [2.678, 6.76, 9.995], [4.603, 3.986, 0.99], [6.523, 8.798, 3.198], [7.882, 2.172, 10.164], [2.368, 5.685, 6.387], [3.513, 4.673, 8.44], [7.443, 1.908, 4.694], [0.088, 10.549, 1.236], [9.427, 8.032, 4.972], [5.542, 1.039, 6.39], [2.704, 9.928, 9.562], [5.38, 4.221, 6.542], [7.489, 4.745, 0.709], [5.011, 9.863, 8.448], [4.54, 6.351, 4.835], [0.719, 0.403, 6.905], [10.173, 6.616, 0.283], [1.264, 3.261, 1.576], [9.978, 1.653, 2.911], [8.657, 9.947, 3.075], [7.316, 4.95, 5.113], [5.495, 1.602, 9.439], [1.127, 5.772, 1.872], [3.048, 0.294, 4.999], [0.062, 7.937, 2.717], [3.357, 1.05, 8.071], [7.278, 8.813, 8.688], [3.565, 0.204, 1.508], [8.169, 0.395, 8.14], [2.882, 3.178, 6.689], [5.106, 6.288, 10.131], [0.497, 2.521, 5.427], [0.581, 10.17, 4.208], [4.342, 8.423, 0.301], [5.982, 4.146, 8.851], [4.396, 7.195, 7.512], [2.686, 4.441, 3.236], [1.813, 8.503, 0.968], [5.901, 5.937, 2.902], [9.401, 5.438, 6.25], [0.085, 4.253, 3.514], [7.578, 2.561, 7.309], [8.119, 7.813, 1.243], [8.963, 4.675, 8.691], [8.747, 6.088, 3.143], [5.107, 3.626, 3.702], [2.951, 9.53, 7.129], [7.412, 9.928, 5.914], [9.357, 1.113, 5.814], [6.16, 1.92, 1.638]], "P": [[10.656, 1.644, 6.513], [10.06, 10.58, 10.658], [3.943, 6.962, 0.114], [1.277, 4.417, 2.558], [2.432, 4.475, 7.346], [3.517, 10.317, 8.322]], "Sr": [[9.637, 3.182, 0.794], [9.653, 9.214, 7.353], [7.839, 6.649, 9.944], [2.698, 1.86, 3.253]], "Zr": [[6.144, 3.286, 10.74], [4.799, 2.532, 7.657], [6.787, 10.719, 9.607], [7.515, 4.555, 7.187], [6.142, 8.296, 7.127], [0.771, 7.567, 10.016], [9.318, 2.807, 4.272], [3.096, 7.513, 5.914]]}}, "run_times": ["melt and quench on the learned potential PET-MAD-S 1.6 (with VASP's single points, to correct its pressure), 6 runs (99 to 103 atoms): 5,131 to 6,832 s each on 4 vCPUs (AMD EPYC, Intel Xeon).", "r²SCAN+rVV10 relaxation in VASP, 6 runs (99 to 103 atoms): 432 to 1,910 s each on 16 vCPUs (AMD EPYC).", "r²SCAN response to a field in VASP, 4 runs (99 to 103 atoms): 690 to 1,632 s each on 16 vCPUs (AMD EPYC, Intel Xeon).", "r²SCAN+rVV10 force constants in VASP, 4 runs (99 to 103 atoms): 387 to 603 s each on 16 vCPUs (AMD EPYC, Intel Xeon).", "r²SCAN+rVV10 elastic constants in VASP, 6 runs (99 to 103 atoms): 519 to 915 s each on 16 vCPUs (AMD EPYC, Intel Xeon).", "HSE06 levels in VASP, 4 runs (99 to 103 atoms): 173 to 269 s each on 16 vCPUs (AMD EPYC).", "r²SCAN optical spectrum in VASP, 4 runs (99 to 103 atoms): 541 to 881 s each on 16 vCPUs (AMD EPYC)."]}